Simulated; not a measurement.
{"guest": "Cu", "face": "Al₃Ta(110)", "about": "Cu in place of Ta, from the face inwards. That bears on whether it gathers at the face of a growing film of Al3Ta, or is buried in it. The face was cut from the crystal with a = 3.85, c = 8.55 Å, with Al outermost.", "method": "Plane-wave PAW DFT in VASP 6.6.1, with its usual datasets at 450 eV. rev-vdW-DF2 made the structures, from the proposals of the learned potential PET-MAD. RPBE, BEEF-vdW and r²SCAN+rVV10 are single points on those, with all lengths scaled to each one's own lattice. The face is an ideal one, in a small cell with no other defect, and energies are electronic unless they say otherwise. The slab is Al42Ta12, 10.8 Å thick with its lowest 18 atoms held, in a cell of 0.70 nm² by 24.4 Å. Its k-mesh is 3×3 for structures and 4×4 shifted for energies, which are extrapolated from a Gaussian smearing of 0.2 eV, and have a dipole correction. The slab's runs have no spin, and each state was tested for a magnet from one start in rev-vdW-DF2. Against rev-vdW-DF2's, lengths are +0.9% in RPBE, +0.2% in BEEF-vdW, -0.5% in r²SCAN+rVV10. The guest is counted from solid Cu, and the atom that it replaces from solid Ta, which needn't be in equilibrium with this compound.", "search": "One Ta atom was replaced in each of 2 of its planes. At each site, PET-MAD relaxed 32 starts up to 1.5 Å off the site, and DFT the lowest one or two that stayed within 2.4 Å of it and left the other atoms on theirs. Any structure in which whole planes of the film had slid was set aside, even if lower, since these values are for the unfaulted film. The guest may be lower between the atoms, on top of the face, or where a neighbour has filled the site, none of which is sought here, and nor is any barrier.", "known_errors": ["Our check against measurements, mostly quoted ones, had only lone atoms in pure metals, with no halogen and only two on a lattice site. It added the interstitials' zero-point energies. For the deepest H's energy against the enthalpy of solution in the bulk, in 14 cases (H), rev-vdW-DF2 was off by a mean 0.11 eV (24% of their mean size), and by 21% in the changes between them, which met our mark. The first figure is 42% in RPBE, 52% in BEEF-vdW and 23% in r²SCAN+rVV10. For the face's state against the deepest, beside the enthalpy of segregation, in 15 cases (C, S, Si and H), rev-vdW-DF2 was off by a mean 0.29 eV (23% of their mean size), and by 56% in the changes between them, which missed our mark. The first figure is 25% in RPBE, 25% in BEEF-vdW and 30% in r²SCAN+rVV10. Those on a lattice site were off by 0.70 eV (50%) and 0.75 eV (79%), against measurements that we had marked beforehand as weak.", "In random samples, the differences between a case's states and tops moved by a mean 0.01 eV (1% of their mean size) and at most 0.10 eV, in 174 cases, with two more k-points each way in rev-vdW-DF2. Lone atoms' formation energies then moved by a mean 0.01 eV (1% of their mean size) and at most 0.14 eV, in 171 cases. The Bader charges' grid wasn't tested.", "Our DFT code, a second code with its own datasets, differed on the energies between states and tops by a mean 0.02 eV (1% of their mean size) and at most 0.14 eV, in 122 cases, and in r²SCAN+rVV10 by a mean 0.02 eV (1% of their mean size) and at most 0.15 eV, in 122 cases. It didn't repeat the formation energies.", "On lattice sites, a larger slab moved those differences in rev-vdW-DF2 by a mean 0.11 eV (13% of their mean size) and at most 0.53 eV, in 18 cases, and the formation energies by a mean 0.09 eV (5% of their mean size) and at most 0.59 eV, in 20 cases.", "Between the atoms, a larger slab moved those differences in rev-vdW-DF2 by a mean 0.08 eV (4% of their mean size) and at most 0.37 eV, in 9 cases, and the formation energies by a mean 0.05 eV (4% of their mean size) and at most 0.20 eV, in 9 cases.", "With three times the starts, on the same potential, 1 of 119 states and 1 of 15 tops were new or over 0.05 eV lower."], "sites": [{"site_under_the_outermost_atoms_Å": 1.3, "the_guest_lies": "beside or over the vacancy, rather than in it", "formation_energy_eV": {"rev-vdW-DF2": 1.37, "RPBE": 1.35, "BEEF-vdW": 1.41, "r²SCAN+rVV10": 1.79, "range": "0.44 eV, 30% of their mean size", "signs": "agree"}, "energy_over_that_at_4.0_Å_eV": {"rev-vdW-DF2": -0.1, "RPBE": -0.06, "BEEF-vdW": -0.11, "r²SCAN+rVV10": -0.09, "range": "0.05 eV, of values near zero", "signs": "agree"}, "in_rev-vdW-DF2": {"move_off_the_site_Å": 1.06, "height_over_the_clean_face's_outermost_atoms_Å": -0.2, "nearest_neighbours_Å": {"Al": [2.6, 2.6, 2.6, 2.6, 2.74, 2.74]}, "bader_charge_e": -0.74, "largest_move_of_a_film_atom_Å": 0.18, "it_and_its_neighbours_Å": "Cu 0.00 0.00 -0.20; Al -2.20 1.34 0.13; Al -2.20 -1.34 0.13; Al 2.20 -1.34 0.13; Al 2.20 1.34 0.13; Al 0.00 2.58 -1.12; Al 0.00 -2.58 -1.12"}}, {"site_under_the_outermost_atoms_Å": 4.0, "the_guest_lies": "in the site", "formation_energy_eV": {"rev-vdW-DF2": 1.47, "RPBE": 1.42, "BEEF-vdW": 1.52, "r²SCAN+rVV10": 1.88, "range": "0.46 eV, 29% of their mean size", "signs": "agree"}, "in_rev-vdW-DF2": {"move_off_the_site_Å": 0.58, "height_over_the_clean_face's_outermost_atoms_Å": -3.39, "nearest_neighbours_Å": {"Al": [2.61, 2.66, 2.66, 2.66, 2.66, 2.7, 2.7]}, "bader_charge_e": -0.9, "largest_move_of_a_film_atom_Å": 0.27, "it_and_its_neighbours_Å": "Cu 0.00 0.00 -3.39; Al 0.00 0.00 -0.78; Al 2.14 -1.37 -2.60; Al -2.14 -1.37 -2.60; Al 2.14 1.37 -2.60; Al -2.14 1.37 -2.60; Al 0.00 -2.64 -3.96; Al 0.00 2.64 -3.96"}}], "run_times": ["rev-vdW-DF2 single points on a crystal at several volumes in VASP, 3 runs (1 to 4 atoms): 398 to 444 s each on 16 vCPUs (AMD EPYC).", "RPBE single points on a crystal at several volumes in VASP, 3 runs (1 to 4 atoms): 24 to 73 s each on 16 vCPUs (AMD EPYC).", "BEEF-vdW single points on a crystal at several volumes in VASP, 3 runs (1 to 4 atoms): 333 to 571 s each on 16 vCPUs (AMD EPYC).", "r²SCAN+rVV10 single points on a crystal at several volumes in VASP, 3 runs (1 to 4 atoms): 81 to 232 s each on 16 vCPUs (AMD EPYC).", "a search with the learned potential PET-MAD, 3 runs (54 atoms): 43 to 63 s each on 16 vCPUs (AMD EPYC).", "rev-vdW-DF2 relaxation of a slab in VASP, with the learned potential PET-MAD choosing the steps, 4 runs (54 atoms): 358 to 931 s each on 16 vCPUs (AMD EPYC).", "rev-vdW-DF2 single point on a slab in VASP, with Bader's charges by critic2, 3 runs (54 atoms): 335 to 372 s each on 16 vCPUs (AMD EPYC, Intel Xeon).", "RPBE, BEEF-vdW and r²SCAN+rVV10 single points on a slab in VASP, 3 runs (54 atoms): 1,260 to 2,504 s each on 16 vCPUs (AMD EPYC, Intel Xeon).", "rev-vdW-DF2 test for spin in VASP, 3 runs (54 atoms): 694 to 1,041 s each on 16 vCPUs (AMD EPYC, Intel Xeon)."]}